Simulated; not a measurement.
{"formula": "Ir2SnGe", "space_group": "Pmmn", "property": "plasma frequency and Fermi velocity", "method": {"name": "r²SCAN", "program": "The DFT code and BoltzTraP2 26.3.1", "known_error": "In our tests on 28 metals, its plasma frequencies missed the measured ones by 13% in the median and were mostly too high, most of all in the magnets Fe and FeSn, at 1.7 and 2.6 times the measured."}, "notes": ["BoltzTraP2 interpolated the bands from 403 irreducible k-points. The sums over the Fermi surface are at 300 K, without spin–orbit coupling. The plasma frequency is Drude's, unscreened. All electrons are taken to have one mean free path λ, which isn't calculated. Correlations that make electrons heavier are left out."], "structure": {"origin_choice": 2, "cell": {"a": 3.84, "b": 5.647, "c": 6.466}, "sites": [["Ir", "4e", 0.25, 0.5012, 0.2112], ["Sn", "2a", 0.25, 0.25, 0.5758], ["Ge", "2b", 0.25, 0.75, 0.8939]], "relaxed_in": "r²SCAN", "starting_structure": "a calculated one from the Open Quantum Materials Database"}, "values": {"plasma_frequency_eV": 5.49, "rms_fermi_velocity_1e5_m_per_s": 8.31, "resistivity_times_mean_free_path_1e-16_ohm_m2": 14.5, "lowest_plasma_frequency_eV": 4.41, "highest_plasma_frequency_eV": 6.18, "resistivity_times_mean_free_path_along_best_axis_1e-16_ohm_m2": 11.7, "resistivity_times_mean_free_path_along_worst_axis_1e-16_ohm_m2": 20.7}, "ground_state": {"method": "r²SCAN", "program": "dft", "energy_above_hull_meV_per_atom": 8, "magnetic_order": "none"}, "notes_on_the_results": {"notes": ["The plasma frequency is 6.18 eV along a, 5.72 along c and 4.41 along b, with a root mean square of 5.49. On their own k-mesh, these sums have 0.29 states per eV and atom at the Fermi level.", "The resistivity times λ is 11.7 × 10⁻¹⁶ Ω m² along a, 13.7 along c and 20.7 along b, with a harmonic mean of 14.5.", "The remaining notes are on the crystal's structure and ground state.", "The crystal's relaxation began in space group P2_1/m with 8 atoms in the primitive cell, and ended within 0.03 Å of the higher symmetry of space group Pmmn.", "The crystal lies 8 meV per atom above another structure of this formula, one built by analogy with a form of Rh₂SnGe, in space group P2_1/c."]}, "run_times": {"this_property": ["r²SCAN single point with band energies, 3 runs (8 atoms, 300 k-points): from 10 s (bands at 147 k-points) to 10 s (bands at 320 k-points) on 16 vCPUs (AMD EPYC), summing to 30 s.", "BoltzTraP2, band interpolation and Boltzmann transport, 2 runs (8 atoms, 6 bands): 8 s (403 irreducible k-points) and 11 s (147 irreducible k-points) on 4 vCPUs (AMD EPYC).", "Together these used 9.3 vCPU-minutes."]}}